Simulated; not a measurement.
{"formula": "MoN", "space_group": "P6_3/mmc", "property": "surface energy and work function", "of": {"face": "(1 0 -1 0)", "termination": "N, with 2 Mo at 0.82 Å beneath it as cut"}, "method": {"name": "r²SCAN on a slab", "program": "dft", "known_error": "In our r²SCAN tests, work functions were 0.2 eV too low on average and up to 0.7 (37 faces of 16 crystals), and five elements' mean surface energies within 21% of measurement; compounds' are untested."}, "notes": ["The surface stress is rough: in our test on one face of a metal, it went from 0.8 to 1.9 N/m with the mesh and the thickness.", "The cut breaks 24.8 Mo–Mo (2.85 Å) and 24.8 Mo–N (2.17 Å) bonds per nm², for the two new faces together.", "The slab is bare and stoichiometric. A learned potential (PET-OMat) chose its cut and starting positions, from which r²SCAN relaxed it, with its middle held. A reconstruction may have been missed, and no other thickness was tried.", "The remaining notes are on the crystal's structure and ground state.", "A measured crystal that otherwise matches it is reported with a distortion to a lower symmetry, which the calculated one lacks."], "caution": "The crystal's structure or ground state is in some doubt; see the notes after the results.", "values": {"surface_energy_J_per_m2": 2.01, "work_function_eV": 4.29, "tensile_surface_stress_averaged_over_directions_N_per_m": -2.4, "outer_atoms_move_out_from_slab_middle_A": {"N": -0.17}}, "measured": ["Measured on MoN (phase not stated): work function 5.33 eV (capacitor top electrode material)."], "structure": {"cell": {"a": 2.847, "c": 5.673}, "sites": [["Mo", "2a", 0, 0, 0], ["N", "2c", "1/3", "2/3", 0.25]], "relaxed_in": "r²SCAN", "starting_structure": "a calculated one from the Materials Project", "slab": {"atoms": 24, "thickness_A": 14.8, "surface_cell": {"a": 2.85, "b": 5.67, "gamma": 90.0}}}, "ground_state": {"method": "r²SCAN", "program": "dft", "energy_above_hull_meV_per_atom": 60, "magnetic_order": "none"}, "notes_on_the_results": {"notes": ["The remaining notes are on the crystal's structure and ground state.", "Another structure of this formula, a measured one (COD 1532798) in space group P6_3mc, lies 27 meV per atom below the crystal."]}, "run_times": {"this_property": ["The learned potential PET-OMat, screening and relaxations of candidate slabs, 3 runs (at most 112 atoms): from 23 s (1 face) to 2.0 min (13 faces) on 16 vCPUs (Intel Xeon), summing to 3.2 min.", "r²SCAN relaxation in a fixed cell, 5 runs (cell with vacuum): from 23 s (12 atoms, 169 k-points, 5 steps) to 8.0 min (28 atoms, 78 k-points, 16 steps) on 16 vCPUs, summing to 19 min.", "r²SCAN single point, 5 runs: from 18 s (8 atoms, 2,508 k-points) to 70 s (56 atoms, 95 k-points, cell with vacuum) on 16 vCPUs, summing to 3.3 min.", "r²SCAN single point, 5 runs: from 5 s (4 atoms, 4,332 k-points) to 89 s (8 atoms, 2,755 k-points) on 4 vCPUs (Intel Xeon), summing to 3.1 min.", "Together these used 6.9 vCPU-hours.", "These runs were for 5 cuts of its faces together."]}}